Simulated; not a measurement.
{"formula": "LiMn3Ti2O10", "space_group": "P1", "property": "refractive index and optical absorption", "method": {"name": "r²SCAN+U by independent particles, moved to HSE06's gap, without excitons, local fields, phonons or spin–orbit coupling", "program": "dft", "known_error": "We have no test on magnets, and in our tests on 54 other crystals with direct gaps over 1.2 eV, it missed the refractive index measured below the gap by 3% on average."}, "notes": ["In a magnet one shift for all transitions is crude, and those within an ion's own shell, which colour many such crystals, are missing.", "The onsets share the error of HSE06's gap. In our tests on 44 magnetic insulators of 3d metals, HSE06 missed the measured gap, mostly an edge of absorption, by 0.7 eV on average, and was usually too wide.", "The remaining notes are on the crystal's structure and ground state.", "In our tests on oxides, the gap in r²SCAN with a U missed measured ones by 0.5 eV on average, and was about as often too wide as too narrow.", "r²SCAN+U can choose the wrong magnetic order, or give one to a crystal that really has none."], "caution": "The crystal's structure or ground state is in some doubt; see the notes after the results.", "values": {"refractive_index_at_long_wavelengths": 2.25, "electronic_permittivity": 5.08, "refractive_index_at_589_nm": 2.37, "refractive_index_at_589_nm_by_polarisation": {"at 16° from b": 2.27, "at 4° from c": 2.32, "nearly perpendicular to the bc plane": 2.51}, "birefringence_at_long_wavelengths": 0.189, "birefringence_at_589_nm": 0.241, "abbe_number": 13, "onset_of_direct_absorption_at_1_per_μm_eV": 3.49, "onset_above_band_gap_eV": 0.08, "onset_of_direct_absorption_at_10_per_μm_eV": 3.52, "direct_absorption_at_589_nm_per_μm": 0, "efficiency_of_an_ideal_solar_cell_0.5_μm_thick_by_direct_absorption_percent": 1.3}, "structure": {"cell": {"a": 4.947, "b": 5.011, "c": 7.866, "alpha": 73.42, "beta": 72.73, "gamma": 83.13}, "sites": [["Li", "1a", 0, 0, 0], ["Mn", "1a", 0.1807, 0.392, 0.5365], ["Mn", "1a", 0.4877, 0.8899, 0.4323], ["Mn", "1a", 0.7959, 0.384, 0.3355], ["Ti", "1a", 0.3795, 0.4188, 0.1114], ["Ti", "1a", 0.5932, 0.3743, 0.7583], ["O", "1a", 0.0279, 0.6013, 0.1293], ["O", "1a", 0.1264, 0.182, 0.3794], ["O", "1a", 0.2982, 0.6234, 0.6455], ["O", "1a", 0.3559, 0.1744, 0.9759], ["O", "1a", 0.4564, 0.6097, 0.3092], ["O", "1a", 0.5213, 0.1653, 0.5577], ["O", "1a", 0.6036, 0.6123, 0.8954], ["O", "1a", 0.6887, 0.1557, 0.2148], ["O", "1a", 0.849, 0.5925, 0.4911], ["O", "1a", 0.9465, 0.1945, 0.7496]], "relaxed_in": "r²SCAN+U (U = 1.7 eV on Mn and 1.4 eV on Ti)", "starting_structure": "a calculated one from the Alexandria database"}, "ground_state": {"method": "r²SCAN+U", "program": "dft", "energy_above_hull_meV_per_atom": 78, "magnetic_order": "antiferromagnetic", "kind_of_order_is_decided_in_this_method": false}, "notes_on_the_results": {"notes": ["Every transition is moved up by 1.17 eV, which makes the least direct gap 3.49 eV, as in HSE06. The band gap in HSE06 is 3.41 eV, and without phonons nothing is absorbed between the two.", "The transition across r²SCAN+U's least direct gap is weak: its Kane energy 2|p|²/m is 0.07 eV, as a mean over polarisations. The first transition at that point whose mean Kane energy is 1 eV or more lies 0.06 eV higher. But absorption is strong just above that gap, so the transition across the least direct gap doesn't describe the edge.", "The polarisations' onsets lie close together: their spread, from where one reaches 1 per μm to where all do, is 0.07 eV.", "Up to 10 eV, the mean ε₂, smoothed by 0.1 eV, has peaks of 3.5 at 3.9 eV, 6.0 at 5.4 eV and 5.6 at 8.7 eV.", "The remaining notes are on the crystal's structure and ground state.", "The magnetic order is undecided, since the lowest states are too close to rank with confidence.", "The gap depends on the order: in r²SCAN+U and on the same k-points, another state, with a net moment of 10.0 μB per formula unit, has a gap that is 0.25 eV narrower."]}, "run_times": {"this_property": ["HSE06 single point with band energies (32 atoms, 24 k-points, bands at 6 k-points, spin-polarised): 4.2 min on 16 vCPUs (Intel Xeon).", "r²SCAN+U single point with independent-particle optics (32 atoms, 120 k-points, 60-point k-mesh for the optics, 265 bands, k·p interpolation between the k-points, spin-polarised): 8.0 min on 16 vCPUs (Intel Xeon).", "r²SCAN+U single point with independent-particle optics (32 atoms, 120 k-points, 1 k-point for the optics, 93 empty bands, spin-polarised): 3.2 min on 16 vCPUs (Intel Xeon).", "Together these used 4.1 vCPU-hours."]}}